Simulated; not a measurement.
{"formula": "Ta5Ru", "space_group": "C2/m", "property": "optical response and colour of a metal", "method": {"name": "r²SCAN", "program": "dft", "known_error": "In our tests on 21 metals, its reflectance near 633 nm missed the measured one by 4 percentage points in the median, but by 19 to 28 in copper, TiN and AuAl₂, and in an earlier test by 38 in VN."}, "notes": ["The spectrum is that of independent particles, without local fields or spin–orbit coupling. The free electrons' damping isn't calculated, but taken as 0.1 eV. The transitions between bands are smeared by 0.1 eV, and their lifetimes, which would smooth peaks and dips, are left out.", "A reflectance is a flat surface's at normal incidence, and the colour is that of its mirror reflection in daylight. They and ε are means over polarisations. The film is free-standing and has that mean ε, and the sunlight is AM1.5G. The sphere is far smaller than the wavelength, and a value for a range is a mean over photon energy.", "The lowest plasmon is taken as the first energy at which ε₁ rises through zero with an ε₂ under 2, or under 5 if that zero is sharp. The strongest peak of energy loss can lie far higher. Over 8 eV ε₁ often grazes zero, so the plasmon can be many eV wide, and another zero could have counted. Its energy hasn't been tested against measurement."], "structure": {"cell": {"a": 10.308, "b": 3.248, "c": 6.499, "beta": 109.02}, "sites": [["Ta", "2a", 0, 0, 0], ["Ta", "4i", 0.3357, 0, 0.1727], ["Ta", "4i", 0.3379, 0, 0.664], ["Ru", "2c", 0, 0, 0.5]], "relaxed_in": "r²SCAN", "starting_structure": "a calculated one from the Alexandria database"}, "values": {"unscreened_plasma_energy_of_free_electrons_eV": 5.96, "least_unscreened_plasma_energy_over_polarisations_eV": 5.06, "polarisation_of_plasmon_and_onset": "in the direction in which the crystal conducts best", "lowest_plasmon_eV": 22.64, "interband_onset_eV": null, "reflectance_percent": {"450 nm": 59, "550 nm": 59, "633 nm": 60, "650 nm": 60}, "permittivity_at_633_nm": {"ε1": -0.72, "ε2": 28}, "interband_ε2": {"0.5 eV": 64, "0.75 eV": 35, "1 eV": 33, "1.25 eV": 33, "1.5 eV": 31, "2 eV": 27, "3 eV": 18, "5 eV": 13}, "plasmonic_quality_−ε1/ε2_at_633_nm": 0.03, "colour_CIELAB": {"L*": 81, "a*": 0, "b*": 1, "C*": 1}, "sunlight_absorbed_by_an_opaque_piece_percent": 36, "daylight_through_a_10_nm_film_percent": 16, "width_of_hyperbolic_range_eV": 0.0, "absorption_of_a_small_sphere_in_water_um2_per_um3": {"400 to 700 nm": 11, "700 to 1350 nm": 4.3}, "mean_interband_ε2_from_800_to_2500_nm": 36}, "ground_state": {"method": "r²SCAN", "program": "dft", "energy_above_hull_meV_per_atom": 0, "magnetic_order": "none"}, "notes_on_the_results": {"notes": ["The free electrons' plasma energy is 5.96 eV (6.4 along b, 6.4 at 6° from c and 5.1 nearly perpendicular to the bc plane). The plasmon is given for light polarised in the direction in which the crystal conducts best. That polarisation's ε₁ first rises through zero at 1.61 eV, but with an ε₂ of 30 that is too damped to count as a plasmon. The lowest zero that is sharp, or has little loss, is the plasmon at 22.64 eV.", "Up to 8 eV, the mean ε₂ of the transitions between bands has a local peak of 15 at 5.7 eV. For light polarised in the direction in which the crystal conducts best, the ε₂ of the transitions between bands is already over 1 at 0.3 eV, the lowest energy that is looked at, so no onset is given. A clear window, in which it stays under 1 just above the plasmon, is looked for only where the plasmon lies under 5 eV.", "At 633 nm, by axis, ε is −3.2 + 27i at 53° from c, −2.0 + 31i along b and 3.0 + 27i at 34° from a. Depending on the polarisation, the reflectance runs from 57 to 62%, a contrast of 5 points.", "The absorption of a small sphere of it in water has no strong, clear peak between 0.5 and 5 eV, but rises to 37 μm² per μm³ by 5 eV. The sphere's plasmon needs ε₁ near −3.5 and a small ε₂.", "From 1.57 eV to 2.67 eV, ε₁ is negative for one polarisation and positive for another, and that is the widest of several such stretches. But to count as hyperbolic it has to be larger in size than ε₂ in both, and no such range is 0.05 eV wide. Within that stretch it comes nearest at 1.92 eV, where ε is −3.5 + 27i at 54° from c and 3.0 + 27i at 35° from a."]}, "run_times": {"this_property": ["r²SCAN single point with independent-particle optics (6 atoms, 600 k-points, 61 empty bands): 9.1 min on 4 vCPUs (AMD EPYC)."]}}